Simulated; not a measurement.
{"property": "hyperfine couplings of a paramagnetic defect, as ESR and ENDOR would see them", "host": "rutile SnO₂", "formula": "SnO2", "defect": "Nb on a site of Sn next to a vacancy of Sn", "symbol": "Nb_Sn–v_Sn", "charge": -2, "spin_S": "1/2", "method": "Every coupling is calculated by DFT, and not measured, in the plane-wave PAW program VASP 6.6.1 (a patched build), with the tensors as in Szász, Hornos, Marsman and Gali (Phys. Rev. B 88, 075202). Each is under its method's name: the screened hybrid HSE06; DD-PBE0, an unscreened hybrid with a share of 1/ε∞ = 0.243 of exact exchange (with ε∞ from r²SCAN in our DFT code); the meta-GGA r²SCAN; or the GGA PBEsol. With less exact exchange a trapped carrier tends to spread further. The cell has 120 sites, on r²SCAN's lattice from our DFT code, with the Γ point alone, a cutoff of 400 eV and the PAW files Nb_sv, O and Sn_d_GW. The starting structure and the spin came from an earlier search over sites, shapes and spins, in r²SCAN and HSE06 in our DFT code. HSE06 relaxed it at that spin, aiming at forces under 0.05 eV/Å. Each method was then made self-consistent at that one structure and spin, from HSE06's orbitals. The contact term includes VASP's perturbative term for the core's polarisation at Nb and O, which VASP finds with a GGA's potential in every method. It leaves out the frozen core's polarisation at Sn. The calculation is scalar-relativistic, with no spin–orbit coupling, and so has no g shift and no orbital term. It has no vibrations either. Nuclear spins, moments and abundances are from EasySpin's table, after Stone (IAEA INDC(NDS)-0658 and 0650).", "lab_check": "For nuclei other than transition-metal guests' own, the method passed its check against 73 measured couplings of 45 centres: HSE06's median error in a coupling's size was 7%, with 65 within 30%. DD-PBE0's was 7%, r²SCAN's 10% and PBEsol's 19%. HSE06's median error in 16 measured quadrupole couplings' sizes was 8%, and 58 of 71 centres had the point group of their source's model. Signs weren't checked, and many of the measured values were read from abstracts or from others' tables. Another 8 measured centres have no finished calculation.", "known_error": "In tests in HSE06 on a few centres, the largest coupling of the atom with the most spin changed by up to 7% in a cell twice as large (5 centres, in SiC, AlN, Si₃N₄ and HfO₂), by up to 3% with a higher cutoff and finer grids (9 centres), and by under 1% when relaxed further (10). In the first two of those tests, weaker couplings changed by up to 11% and 6%. All of those were at the Γ point. For five more centres in smaller cells of InGaZnO₄, In₂O₃ and ZnO, three of them at a mean-value point, the higher cutoff and finer grids changed none by over 4%. In narrower gaps the spin reaches further, and the errors are larger: for Se⁺ in Si, in PBEsol, 512 sites on a mesh changed the nearest Si's coupling by about 20%, and a weaker one by over a factor of two. Each PAW file was tested on a few small radicals or free ions, against all-electron X2C in PySCF in the same functional, with the coupling's operator by our own code. Each isotope below has VASP's error in a for the worst test with s-like spin, and for the worst with pure p or d spin, whose a comes from polarisation alone, where there was such a test. Those errors are percentages of the all-electron HSE06 value, and a positive one lies on the side away from zero. With p or d spin, much of r²SCAN's and PBEsol's difference from HSE06 in a is this error in the core's treatment, so b and the atoms' spins compare the functionals more fairly. The field gradients weren't tested in that way. Quadrupole couplings of B, Zn, Ga, Ge and In may be somewhat off. Searching 61 defects again, with three times the random moves, found a lower state at 7 of their 183 stable charges (4%).", "definitions": "Couplings are for H = S·A·I, with the state's whole spin S, and include the sign of the isotope's magnetic moment. The isotropic part a is the contact term. The axial part b is half of the dipolar principal value of largest size, so an axial tensor has a + 2b along its axis and a − b across it. At g = 2, 28.0 MHz splits a line by 1 mT. Vzz is the electric field gradient's principal value of largest size, and η is |Vxx − Vyy|/|Vzz|. In the methods other than HSE06, b and Vzz are from the principal values whose axes lie nearest to HSE06's. An atom's spin is the net spin, in electrons, of all the space that is nearer to it than to any other atom, so a vacancy's is shared among its neighbours. The parts by angular momentum are those within its PAW sphere, which misses much of a diffuse orbital and can take in some of a neighbour's. Places are in Å from the defect's middle. They and the axes are in the Cartesian frame of the primitive cell below. A small v is a vacancy.", "structure_in_HSE06": {"in_words": "One Nb lies on a 6-fold site of Sn, with 6 O at 1.80 to 2.17 Å. A 6-fold site of Sn is empty, 3.02 Å from the Nb.", "atoms_as_element_x_y_z_spin": ["Nb 0.00 0.00 1.51 0.00", "O -0.98 0.99 0.37 0.00", "O 0.99 -1.00 0.37 0.00", "O -1.45 -1.44 1.69 0.00", "O 1.45 1.43 1.69 0.00", "O 1.54 1.48 -1.51 0.01", "O -1.50 -1.52 -1.49 0.00", "O -0.91 0.91 3.25 0.00", "O 0.91 -0.91 3.26 0.00", "O -0.96 0.99 -3.24 0.01", "O 0.84 -1.15 -3.30 0.91"]}, "spin_on_all_atoms_by_element": {"HSE06": {"Nb": 0.0, "O": 1.01, "Sn": -0.01}, "DD-PBE0": {"Nb": 0.0, "O": 1.01, "Sn": -0.01}, "r²SCAN": {"Nb": 0.0, "O": 1.02, "Sn": -0.02}, "PBEsol": {"Nb": 0.0, "O": 1.02, "Sn": -0.02}}, "isotopes": {"⁹³Nb": {"I": "9/2", "γ/2π_MHz/T": 10.452, "Q_barn": -0.32, "natural_abundance_percent": 100.0, "tests_on_radicals": {"with pure d spin": {"all_electron_a_in_HSE06_MHz": -672, "VASP's_error_percent": {"HSE06": -18, "r²SCAN": -32, "PBEsol": -20}}}}, "¹⁷O": {"I": "5/2", "γ/2π_MHz/T": -5.774, "Q_barn": -0.0256, "natural_abundance_percent": 0.038, "tests_on_radicals": {"with s-like spin": {"all_electron_a_in_HSE06_MHz": -275, "VASP's_error_percent": {"HSE06": 3, "r²SCAN": 15, "PBEsol": 6}}, "with pure p spin": {"all_electron_a_in_HSE06_MHz": -58.8, "VASP's_error_percent": {"HSE06": 5, "r²SCAN": 69, "PBEsol": 19}}, "VASP's_error_in_b_in_HSE06_percent": 2}}, "¹¹⁹Sn": {"I": "1/2", "γ/2π_MHz/T": -15.966, "natural_abundance_percent": 8.59, "tests_on_radicals": {"with s-like spin": {"all_electron_a_in_HSE06_MHz": -4108, "VASP's_error_percent": {"HSE06": -2, "r²SCAN": -3, "PBEsol": 4}}, "with pure p spin": {"all_electron_a_in_HSE06_MHz": -1134, "VASP's_error_percent": {"HSE06": -9, "r²SCAN": -22, "PBEsol": 8}}, "VASP's_error_in_b_in_HSE06_percent": 0}}}, "about_the_shells": "No symmetry was imposed on the runs. The approximate point group has those of the crystal's operations that keep the nearby atoms within 0.07 Å (0.2 Å in a flexible network, if its bonds match), and the main spins and their couplings within 15%, in HSE06 or on a mesh if one was run. Spins and tensors are averaged over it, since the supercell and its k-point often have less symmetry than the defect. Where they split like nuclei by more than that, the group found is too low. A shell is the nuclei of one element that lie about as far from the defect's middle and whose principal values match within about 5% of the largest, by symmetry or by chance. Its values are their mean, and its place, neighbours and axis are those of one of them. Only the defect's own atoms, those with the most spin and the most strongly coupled are given, and none that lies nearly as close to the defect's image in the next cell. The values are for one frozen structure, whose spin can be gathered on fewer atoms than ESR finds. A real centre that hops or tunnels between like distortions shows their average, and one on another of the host's sites may differ.", "approximate_point_group": "C1", "shells": [{"nucleus": "⁹³Nb", "count": 1, "role": "the defect's own", "place_Å": "0.00 0.00 1.51", "from_the_nearest_atom_with_the_most_spin_Å": 5.02, "neighbours": "6 O at 1.80 to 2.17 Å", "spin_on_each_atom": {"HSE06": 0.0, "DD-PBE0": 0.0, "r²SCAN": 0.0, "PBEsol": 0.0}, "isotropic_a_MHz": {"HSE06": -0.09, "DD-PBE0": -0.14, "r²SCAN": -0.07, "PBEsol": -0.41}, "core's_part_of_a_in_HSE06_MHz": 0.01, "axial_b_MHz": {"HSE06": 0.15, "DD-PBE0": 0.15, "r²SCAN": 0.15, "PBEsol": 0.13}, "principal_values_in_HSE06_MHz": [-0.26, -0.23, 0.22], "axis_of_b_in_HSE06": "-0.17 0.15 0.97", "quadrupole_coupling_eQVzz/h_MHz": {"HSE06": 60.8, "DD-PBE0": 60.8, "r²SCAN": 60.8, "PBEsol": 65.1}, "η_in_HSE06": 0.74}, {"nucleus": "¹⁷O", "count": 1, "role": "the one with the most spin in HSE06", "place_Å": "0.84 -1.15 -3.30", "neighbours": "2 Sn at 2.06 to 2.10 Å", "spin_on_each_atom": {"HSE06": 0.912, "DD-PBE0": 0.91, "r²SCAN": 0.841, "PBEsol": 0.663}, "spin_in_its_sphere_in_HSE06": {"s": 0.013, "p": 0.722}, "isotropic_a_MHz": {"HSE06": -50.1, "DD-PBE0": -49.7, "r²SCAN": -99.5, "PBEsol": -23.3}, "core's_part_of_a_in_HSE06_MHz": 114, "axial_b_MHz": {"HSE06": -133, "DD-PBE0": -133, "r²SCAN": -125, "PBEsol": -95.7}, "principal_values_in_HSE06_MHz": [-317, 85.3, 81.2], "axis_of_b_in_HSE06": "0.19 0.72 0.67", "quadrupole_coupling_eQVzz/h_MHz": {"HSE06": -14.2, "DD-PBE0": -14.2, "r²SCAN": -12.8, "PBEsol": -8.46}, "η_in_HSE06": 0.69}, {"nucleus": "¹¹⁹Sn", "count": 1, "place_Å": "2.45 -2.43 -3.09", "from_the_nearest_atom_with_the_most_spin_Å": 2.06, "neighbours": "6 O at 2.02 to 2.07 Å", "spin_on_each_atom": {"HSE06": -0.007, "DD-PBE0": -0.007, "r²SCAN": -0.007, "PBEsol": -0.006}, "spin_in_its_sphere_in_HSE06": {"s": -0.006, "p": -0.008, "f": 0.003}, "isotropic_a_MHz": {"HSE06": 250, "DD-PBE0": 247, "r²SCAN": 262, "PBEsol": 256}, "axial_b_MHz": {"HSE06": 5.3, "DD-PBE0": 5.23, "r²SCAN": 5.45, "PBEsol": 3.7}, "principal_values_in_HSE06_MHz": [260, 248, 240], "axis_of_b_in_HSE06": "0.78 -0.58 0.23"}, {"nucleus": "¹¹⁹Sn", "count": 1, "place_Å": "-0.09 0.10 -4.71", "from_the_nearest_atom_with_the_most_spin_Å": 2.1, "neighbours": "6 O at 1.93 to 2.12 Å", "spin_on_each_atom": {"HSE06": -0.005, "DD-PBE0": -0.005, "r²SCAN": -0.006, "PBEsol": -0.006}, "spin_in_its_sphere_in_HSE06": {"s": -0.004, "p": -0.007, "d": -0.001, "f": 0.002}, "isotropic_a_MHz": {"HSE06": 153, "DD-PBE0": 152, "r²SCAN": 172, "PBEsol": 220}, "axial_b_MHz": {"HSE06": 6.04, "DD-PBE0": 5.98, "r²SCAN": 6.03, "PBEsol": 4.57}, "principal_values_in_HSE06_MHz": [165, 148, 146], "axis_of_b_in_HSE06": "-0.57 0.61 -0.55"}, {"nucleus": "¹⁷O", "count": 1, "place_Å": "1.45 -3.29 -4.69", "from_the_nearest_atom_with_the_most_spin_Å": 2.62, "neighbours": "3 Sn at 2.07 to 2.08 Å", "spin_on_each_atom": {"HSE06": 0.064, "DD-PBE0": 0.064, "r²SCAN": 0.087, "PBEsol": 0.112}, "spin_in_its_sphere_in_HSE06": {"s": 0.002, "p": 0.058}, "isotropic_a_MHz": {"HSE06": -13.1, "DD-PBE0": -12.9, "r²SCAN": -16.5, "PBEsol": -8.69}, "core's_part_of_a_in_HSE06_MHz": 9.75, "axial_b_MHz": {"HSE06": -12.0, "DD-PBE0": -12.0, "r²SCAN": -15.5, "PBEsol": -18.2}, "principal_values_in_HSE06_MHz": [-37.0, -1.5, -0.78], "axis_of_b_in_HSE06": "-0.37 0.80 0.48", "quadrupole_coupling_eQVzz/h_MHz": {"HSE06": 5.81, "DD-PBE0": 5.79, "r²SCAN": 5.2, "PBEsol": 4.83}, "η_in_HSE06": 0.09}, {"nucleus": "¹¹⁹Sn", "count": 1, "place_Å": "2.36 -2.34 -6.30", "from_the_nearest_atom_with_the_most_spin_Å": 3.56, "neighbours": "6 O at 2.06 to 2.07 Å", "spin_on_each_atom": {"HSE06": -0.001, "DD-PBE0": -0.001, "r²SCAN": -0.001, "PBEsol": -0.001}, "spin_in_its_sphere_in_HSE06": {"s": -0.001, "p": -0.001}, "isotropic_a_MHz": {"HSE06": 22.7, "DD-PBE0": 22.6, "r²SCAN": 33.3, "PBEsol": 35.4}, "axial_b_MHz": {"HSE06": -0.86, "DD-PBE0": -0.86, "r²SCAN": -1.03, "PBEsol": -0.94}, "principal_values_in_HSE06_MHz": [24.2, 23.0, 21.0], "axis_of_b_in_HSE06": "-0.17 0.65 0.74"}, {"nucleus": "¹¹⁹Sn", "count": 1, "place_Å": "-0.01 -4.77 -4.70", "from_the_nearest_atom_with_the_most_spin_Å": 3.98, "neighbours": "6 O at 2.04 to 2.08 Å", "spin_on_each_atom": {"HSE06": 0.0, "DD-PBE0": 0.0, "r²SCAN": -0.001, "PBEsol": -0.001}, "spin_in_its_sphere_in_HSE06": {"p": -0.001}, "isotropic_a_MHz": {"HSE06": 20.7, "DD-PBE0": 20.5, "r²SCAN": 30.9, "PBEsol": 32.4}, "axial_b_MHz": {"HSE06": -0.33, "DD-PBE0": -0.33, "r²SCAN": -0.4, "PBEsol": -0.35}, "principal_values_in_HSE06_MHz": [21.2, 20.8, 20.0], "axis_of_b_in_HSE06": "-0.22 0.82 0.52"}, {"nucleus": "¹¹⁹Sn", "count": 1, "place_Å": "-2.33 2.35 -3.12", "from_the_nearest_atom_with_the_most_spin_Å": 4.73, "neighbours": "6 O at 1.94 to 2.10 Å", "spin_on_each_atom": {"HSE06": 0.0, "DD-PBE0": 0.0, "r²SCAN": 0.0, "PBEsol": 0.0}, "isotropic_a_MHz": {"HSE06": 13.2, "DD-PBE0": 12.9, "r²SCAN": 22.7, "PBEsol": 38.1}, "axial_b_MHz": {"HSE06": -1.1, "DD-PBE0": -1.12, "r²SCAN": -1.92, "PBEsol": -3.09}, "principal_values_in_HSE06_MHz": [14.4, 14.3, 11.0], "axis_of_b_in_HSE06": "-0.66 0.71 0.24"}], "agreement_between_methods": {"about": "Each is against HSE06. The overlap is 1 − Σ|s − s′|/Σ(|s| + |s′|) over all atoms, and is 1 where their spins are the same. The counts and the mean are over the shells above that have a principal value of 5 MHz or more in HSE06, and the mean is of the changes' sizes, in the principal value whose axis lies nearest to that of HSE06's largest. DD-PBE0 has nearly HSE06's share of exact exchange in this host, so their agreement is little test.", "DD-PBE0": {"overlap_of_the_atoms'_spins": 1.0, "shells_with_the_same_sign_of_a": "7 of 7", "same_strongest_shell": true, "mean_change_in_the_largest_principal_value_percent": 1}, "r²SCAN": {"overlap_of_the_atoms'_spins": 0.93, "shells_with_the_same_sign_of_a": "7 of 7", "same_strongest_shell": true, "mean_change_in_the_largest_principal_value_percent": 32}, "PBEsol": {"overlap_of_the_atoms'_spins": 0.76, "shells_with_the_same_sign_of_a": "7 of 7", "same_strongest_shell": false, "mean_change_in_the_largest_principal_value_percent": 56}}, "host_crystal": {"space_group": "P4_2/mnm", "primitive_cell_Å": ["0.0000 0.0000 3.2007", "4.7596 0.0000 0.0000", "0.0000 4.7596 0.0000"], "supercell_matrix": [[-2, 2, -1], [2, -1, -2], [-2, -2, 1]], "nearest_image_Å": 12.4}, "run_times": ["a rough start in PBEsol or PBEsol+U, an HSE06 relaxation, and the couplings in HSE06 and then in the three other methods, in VASP (119 atoms): 8,902 s on 16 vCPUs (AMD EPYC)."]}